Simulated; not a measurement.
{"formula": "Cs2CoBr4Cl2", "space_group": "Immm", "property": "orbital make-up of the electronic states", "method": {"name": "r²SCAN+U+rVV10 (U = 2.3 eV on Co), with Löwdin's projections of the states", "program": "our DFT code", "known_error": "In our tests on eleven compounds of Cr to Ni, VASP's U, which acts on other orbitals than our DFT code's, gave the d states 1 to 9 points more of the valence edge, in one made the lowest empty state another band's, and moved the d states' centre up by up to 0.4 eV and the anion's p down by up to 0.6 in the five where those were compared, while another choice of orbitals often changes a share by 10 to 60% of itself."}, "notes": ["Our DFT code projects the states on free atoms' orbitals, made orthogonal by Löwdin's method, and our own script averages over energy, so counts and shares are approximate.", "A shell's centre is the mean energy of the middle 80% of its filled states, over all its element's atoms, and its marks are the means around their 10% and 90% points. Its count includes its share of the bonds, so a formally empty shell has one too.", "Energies are from the Fermi level, and states are counted down to −12 eV, or −17 for Cs 5p, Br 4p and Cl 3p. A shell may have gaps between its marks, so its centre is a mean and needn't be a level. Weight in a distant band can pull a mark far out, and the centre too.", "The U lowers the filled states of the shell that it acts on and raises the empty ones, so these figures depend on its size.", "Densities of states are of both spins, and are converged to about 5%, except beside narrow peaks and in dips. Those at the Fermi level are averaged over about 0.1 eV, so beside a steep edge they take in its tail.", "The empty d shell of Cs isn't projected on, though those of Ca, Sr and Ba are. So the other atoms' figures take in part of that weight, and can read up to about a fifth higher than they would beside one of those three.", "The rest of the states lies in shells that aren't named, such as most elements' outer s, or in no orbital, as between the atoms. Most metals' empty p shells aren't projected on, so their neighbours' counts and shares take in part of that weight.", "These states are calculated without spin–orbit coupling, which would split Br 4p and Cs 5p.", "The remaining notes are on the crystal's structure and ground state.", "r²SCAN+U+rVV10 can choose the wrong magnetic order, or give one to a crystal that really has none.", "With a U, an order of the d orbitals can distort a crystal far more than it really does."], "caution": "The crystal's structure or ground state is in some doubt; see the notes after the results.", "values": {"filled_shells": {"Cs 5p": {"electrons_per_atom": 6.0, "centre_eV": -6.41, "lower_mark_eV": -6.5, "upper_mark_eV": -5.9}, "Co 3d": {"electrons_per_atom": 7.2, "centre_eV": -3.67, "lower_mark_eV": -5.1, "upper_mark_eV": -1.2}, "Br 4p": {"electrons_per_atom": 5.4, "centre_eV": -1.5, "lower_mark_eV": -3.5, "upper_mark_eV": -0.4}, "Cl 3p": {"electrons_per_atom": 5.5, "centre_eV": -2.01, "lower_mark_eV": -4.0, "upper_mark_eV": -0.7}}, "states_at_the_fermi_level_per_eV_per_atom": 0.32, "mean_states_per_eV_per_atom_in_ranges_from_the_fermi_level": {"−1.5 to 0 eV": 1.39, "−0.3 to 0 eV": 0.46, "0 to 0.3 eV": 0.29, "0 to 1.5 eV": 0.15}, "shares_at_the_fermi_level_percent": {"Br 4p": 88, "Cl 3p": 6, "Co 3d": 5, "the rest": 1}, "states_at_the_fermi_level_per_eV_per_atom_of_its_element": {"Co 3d": 0.15, "Br 4p": 0.62, "Cl 3p": 0.085}}, "structure": {"cell": {"a": 7.058, "b": 7.092, "c": 10.935}, "sites": [["Cs", "4i", 0, 0, 0.2493], ["Co", "2b", 0, 0.5, 0.5], ["Br", "8n", 0.2512, 0.2507, 0], ["Cl", "4j", 0.5, 0, 0.2087]], "relaxed_in": "r²SCAN+U+rVV10 (U = 2.3 eV on Co)", "starting_structure": "a calculated one from the Alexandria database"}, "ground_state": {"method": "r²SCAN+U+rVV10", "program": "our DFT code", "energy_above_hull_meV_per_atom": 126, "magnetic_order": "ferromagnetic"}, "notes_on_the_results": {"notes": ["Within 1.5 eV of the Fermi level the density of states, per eV and atom and averaged over about 0.1 eV, is highest (1.93) at −0.75 eV. It stays above half of that from −1.68 to −0.38 eV, which reaches beyond those 1.5 eV. Within 1.5 eV of the Fermi level it is lowest (0.000) at +1.40 eV.", "The remaining notes are on the crystal's structure and ground state.", "The crystal's structure is within 0.1 Å of space group I4/mmm.", "The crystal's relaxation began in space group I4/mmm with 9 atoms in the primitive cell, and didn't keep that symmetry.", "The electrons with a U may settle in several states, and this is the lowest that a search found in this cell.", "The crystal comes out as a metal with its U, which suits insulators: a U favours moments, and an order of charges or orbitals that would open a gap can be missed."]}, "run_times": {"this_property": ["Our DFT code, r²SCAN+U+rVV10 single point with density of states (9 atoms, 294 k-points, 1,584-point k-mesh for the density of states, spin-polarised): 2.9 min on 16 vCPUs (Intel Xeon)."]}}